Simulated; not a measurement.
{"material": "amorphous Ta₃₄Zr₃₀Y₂₀Sc₁₆ oxide", "nominal_atomic_percent": {"O": 66.56, "Sc": 5.35, "Ta": 11.37, "Y": 6.69, "Zr": 10.03}, "how_its_cells_were_made": "The learned potential PET-MAD-S 1.6 cooled 6 melts of about 100 atoms (starting temperature 4300 to 4500 K) at 95 to 99 K/ps, with its pressure corrected to DFT's, to 45% of their starting temperature, and then to 300 K in a few ps. VASP, in r²SCAN+rVV10 without spin, then relaxed each glass's atoms and volume at 0 K. Springs kept the hot anions from pairing. So fast a quench leaves more disorder than a real glass has, and the composition may really crystallise or unmix.", "cell": "Number 5 of 6. One cell's values scatter about the glass's.", "atoms_in_the_cell": {"O": 67, "Sc": 6, "Ta": 11, "Y": 7, "Zr": 10}, "structure": {"method": "A learned potential's quench, last relaxed in r²SCAN+rVV10 by our DFT code.", "cubic_cell_side_angstrom": 10.949, "positions_angstrom": {"O": [[6.86, 0.91, 8.55], [6.47, 8.07, 3.7], [4.72, 3.14, 10.82], [10.41, 4.47, 10.68], [2.05, 2.71, 0.73], [6.21, 3.57, 8.08], [9.72, 1.75, 6.51], [8.74, 4.23, 8.36], [3.61, 5.49, 0.74], [10.72, 10.27, 7.79], [2.96, 9.68, 4.61], [6.37, 6.33, 7.65], [7.15, 4.12, 10.72], [8.08, 9.25, 2.53], [2.53, 3.62, 6.92], [1.56, 4.58, 9.45], [7.53, 5.92, 4.77], [10.37, 8.22, 9.75], [5.53, 5.93, 10.0], [5.18, 3.57, 2.41], [6.53, 2.39, 4.27], [3.83, 1.47, 3.47], [10.36, 4.0, 4.92], [4.73, 10.66, 6.65], [8.46, 3.59, 3.06], [4.32, 0.35, 10.73], [1.42, 7.39, 3.45], [7.97, 0.62, 3.3], [9.29, 9.36, 4.71], [9.44, 6.61, 6.94], [8.85, 6.98, 1.79], [5.6, 10.64, 3.95], [1.76, 3.21, 4.17], [2.0, 0.79, 5.84], [0.19, 4.3, 2.12], [6.85, 8.71, 0.4], [4.99, 4.77, 5.0], [1.35, 10.83, 10.42], [3.94, 7.62, 6.81], [4.39, 2.28, 5.84], [2.72, 5.1, 2.91], [1.78, 5.83, 5.74], [6.72, 5.55, 1.95], [0.87, 2.08, 8.93], [9.32, 2.06, 9.19], [3.84, 5.29, 8.06], [9.0, 10.43, 10.46], [10.57, 1.28, 4.12], [0.13, 4.43, 7.41], [0.62, 8.61, 5.94], [6.83, 1.0, 0.97], [5.75, 8.78, 8.9], [5.02, 7.43, 1.58], [8.02, 3.66, 5.89], [3.96, 2.0, 8.64], [3.91, 7.21, 3.97], [8.23, 6.47, 9.93], [8.36, 9.01, 8.04], [1.4, 6.7, 1.01], [10.07, 6.38, 4.22], [10.04, 1.55, 1.16], [10.57, 9.59, 1.82], [3.43, 7.83, 9.76], [6.73, 8.83, 5.92], [7.61, 0.32, 5.92], [1.27, 7.11, 8.09], [2.9, 8.81, 1.46]], "Sc": [[6.69, 4.32, 3.81], [9.98, 8.17, 3.13], [10.6, 0.41, 9.43], [5.81, 1.56, 10.22], [0.86, 5.23, 3.87], [2.6, 1.46, 10.2]], "Ta": [[3.13, 7.03, 2.21], [7.2, 5.23, 9.03], [4.66, 7.17, 8.55], [9.16, 5.39, 5.57], [3.74, 0.31, 5.18], [1.89, 5.41, 7.67], [5.33, 4.67, 0.65], [6.97, 7.59, 1.97], [7.41, 9.83, 4.4], [4.35, 3.27, 7.41], [10.6, 3.58, 9.07]], "Y": [[4.63, 9.17, 0.09], [5.64, 6.91, 5.42], [10.87, 10.65, 5.66], [0.8, 2.66, 6.04], [0.74, 2.13, 2.41], [1.0, 8.8, 0.31], [8.92, 4.79, 1.31]], "Zr": [[8.88, 0.05, 1.43], [5.88, 1.33, 2.79], [1.55, 4.74, 0.58], [8.74, 2.18, 4.52], [6.55, 10.14, 7.42], [2.35, 7.84, 5.25], [8.36, 8.54, 9.91], [3.72, 3.57, 3.98], [10.51, 8.2, 7.68], [8.05, 2.31, 7.59]]}}, "density": {"method": "The volume that VASP's r²SCAN+rVV10 gave after the learned potential's quench.", "known_error": "It was 4% from the measured density (root mean square) in 45 oxide glasses and dense films.", "g_per_cm3": 6.16}, "thermal_conductivity": {"method": "Calculated by the harmonic theory of Allen and Feldman, in r²SCAN+rVV10 without spin, by our plane-wave PAW DFT code. That relaxed the cell's atoms again at its volume, to 0.003 eV/Å, and found its force constants by perturbation theory, at 500 eV and Γ. They were interpolated to 4×4×4 wavevectors, with the long-ranged forces of the Born charges. A mode's diffusivity sums its couplings to the others by the heat flux, and we gave that sum's delta function a Gaussian's standard deviation of 1.1 meV, which is four spacings of the lower half of the modes. The modes have Bose–Einstein statistics, and the structure is frozen at every temperature. Anharmonicity, the long free paths of sound waves, any electrons' heat and a film's interfaces are left out.", "known_error": "It usually reads low, and it failed its check on films. For about 55 bulk oxide glasses at room temperature, it gave a median 0.8 of the measured value, and 0.65 to 1.1 for eight in ten. About a quarter of those were measured as diffusivities, which we multiplied by our own heat capacities. For 19 oxide and nitride films the median was 0.8 too, but that range was 0.5 to 1.6, and it predicted the changes between one laboratory's films no better than assuming none. In–Zn and In–Ga–Zn oxides read 0.45 to 0.75, and no oxide of Hf or Zr could be checked. Other temperatures are nearly unchecked, and the cold values can be much lower still, as Si₃N₄'s was at 100 K.", "at_300_k_w_per_m_k": 0.883, "along_x_y_and_z_at_300_k_w_per_m_k": [0.917, 0.884, 0.848], "by_temperature_w_per_m_k": {"100 K": 0.432, "150 K": 0.604, "200 K": 0.73, "250 K": 0.819, "300 K": 0.883, "400 K": 0.962, "500 K": 1.01, "600 K": 1.03}}, "dielectric_response": {"method": "Perturbation theory in r²SCAN+rVV10 by our DFT code, on a shifted 2×2×2 mesh, with the ions' part from the harmonic modes at Γ. One soft mode can dominate that part in a cell.", "known_error": "These weren't themselves checked against measurements. In 356 oxide cells both constants were a median 2% above those of a method in VASP, whose static constant erred by about 25% against measured oxides. That one was 1.6 to 1.8 times too high for five of nine films with much La or Zr, and only 0.4 to 0.6 of the four highest measured constants, those of Nb₂O₅, SrTa₂O₆, LaLuO₃ and a bismuth borate.", "electronic_dielectric_constant": 4.34, "static_dielectric_constant": 20.5, "mean_born_charges_e": {"O": -2.48, "Sc": 3.8, "Ta": 5.77, "Y": 4.08, "Zr": 5.12}}, "run_times": ["r²SCAN+rVV10 relaxation, perturbation theory with a field and Allen–Feldman sums in our DFT code (101 atoms): 610 s on 16 vCPUs (AMD EPYC)."]}